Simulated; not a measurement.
{"series": "A free film of a compound in the phase monoclinic (P2₁/c) with (011) faces, 8 layers of cations thick, at its crystal's own lattice, with 1 × (NH3 taken up) on each face of the cell", "what_changes": "the compound", "about": "These values are gathered from the members' own records, and the series may have further members that aren't given here. A pair of members is compared in the methods that have both. The methods disagree on it if two put it in opposite orders, each by more than any stated margin, and it's otherwise too close to tell if one is within that margin. Signs are counted likewise. A percentage is null where the mean size is within the margin. Agreement between methods doesn't show that they're right.", "quantities": [{"quantity": "the mean surface energy of its two faces, against free NH3 at 0 K, in J/m²", "methods_and_checks": ["Single points, in VASP unless another code is named, on r²SCAN+rVV10 structures that the learned potential PET-MAD searched, at 0 K with static nuclei. One-shot HSE06 is HSE06's energy and levels on r²SCAN+rVV10's orbitals, without self-consistency. r²SCAN+rVV10's adsorption energies of water, with no vibrations, against 10 heats measured on oxides' powders: 39% off on average (our mark is 25%), and 10 are too large in size; the changes between them are 59% off (mark 50%), and 26 of 33 go the right way. This missed our marks. r²SCAN+rVV10's adsorption energies of water and ammonia, with no vibrations, against 6 from thermal desorption off single faces of TiO2 and MgO: 24% off on average (our mark is 25%), and 5 are too large in size; the changes between them are 40% off (mark 50%), and 6 of 6 go the right way. This met our marks. r²SCAN+rVV10's surface energies with water, against 7 measured on powders: 62% off on average (our mark is 25%), and 0 are too large in size; the changes between them are 92% off (mark 50%), and 13 of 17 go the right way. This missed our marks. A search with twice the effort, from another seed, found a lower form, by over 0.02 J/m², in 3 of 34 films with an ending or moved ions that keep their phase. The largest gain was 0.09 J/m², or 8% of their mean surface energy. The records give the forms so found, but a film with no such start may have missed as much."], "members": [{"member": "HfO2", "r²SCAN+rVV10": 1.147, "r²SCAN": 0.975, "PBEsol": 0.896, "LDA": 0.964, "one-shot HSE06": 0.872}, {"member": "ZrO2", "r²SCAN+rVV10": 1.098, "r²SCAN": 0.939, "PBEsol": 0.864, "LDA": 0.931, "one-shot HSE06": 0.844}, {"member": "Hf0.5Zr0.5O2", "r²SCAN+rVV10": 1.122, "r²SCAN": 0.957, "PBEsol": 0.88, "LDA": 0.947, "one-shot HSE06": 0.857}], "agreement": {"margin": 0.02, "all methods": {"on_each_member's_sign": {"agree": 3, "disagree": 0}, "on_each_pair's_order": {"agree": 1, "disagree": 0, "too_close_to_tell": 2}}, "r²SCAN against r²SCAN+rVV10": {"on_each_member's_sign": {"agree": 3, "disagree": 0}, "on_each_pair's_order": {"agree": 1, "disagree": 0, "too_close_to_tell": 2}, "mean_difference": -0.165, "mean_absolute_difference_as_percent_of_the_mean_size": 14.7, "mean_absolute_difference_in_changes_between_members_as_percent_of_their_mean_size": 26.5}, "PBEsol against r²SCAN+rVV10": {"on_each_member's_sign": {"agree": 3, "disagree": 0}, "on_each_pair's_order": {"agree": 1, "disagree": 0, "too_close_to_tell": 2}, "mean_difference": -0.242, "mean_absolute_difference_as_percent_of_the_mean_size": 21.6, "mean_absolute_difference_in_changes_between_members_as_percent_of_their_mean_size": 34.7}, "LDA against r²SCAN+rVV10": {"on_each_member's_sign": {"agree": 3, "disagree": 0}, "on_each_pair's_order": {"agree": 1, "disagree": 0, "too_close_to_tell": 2}, "mean_difference": -0.175, "mean_absolute_difference_as_percent_of_the_mean_size": 15.6, "mean_absolute_difference_in_changes_between_members_as_percent_of_their_mean_size": 32.7}, "one-shot HSE06 against r²SCAN+rVV10": {"on_each_member's_sign": {"agree": 3, "disagree": 0}, "on_each_pair's_order": {"agree": 1, "disagree": 0, "too_close_to_tell": 2}, "mean_difference": -0.265, "mean_absolute_difference_as_percent_of_the_mean_size": 23.6, "mean_absolute_difference_in_changes_between_members_as_percent_of_their_mean_size": 42.9}}}, {"quantity": "the film's energy over the compound's usual crystal, against free NH3 at 0 K, in meV per cation", "methods_and_checks": ["Single points, in VASP unless another code is named, on r²SCAN+rVV10 structures that the learned potential PET-MAD searched, at 0 K with static nuclei. One-shot HSE06 is HSE06's energy and levels on r²SCAN+rVV10's orbitals, without self-consistency. r²SCAN+rVV10's adsorption energies of water, with no vibrations, against 10 heats measured on oxides' powders: 39% off on average (our mark is 25%), and 10 are too large in size; the changes between them are 59% off (mark 50%), and 26 of 33 go the right way. This missed our marks. r²SCAN+rVV10's adsorption energies of water and ammonia, with no vibrations, against 6 from thermal desorption off single faces of TiO2 and MgO: 24% off on average (our mark is 25%), and 5 are too large in size; the changes between them are 40% off (mark 50%), and 6 of 6 go the right way. This met our marks. r²SCAN+rVV10's surface energies with water, against 7 measured on powders: 62% off on average (our mark is 25%), and 0 are too large in size; the changes between them are 92% off (mark 50%), and 13 of 17 go the right way. This missed our marks. A search with twice the effort, from another seed, found a lower form, by over 0.02 J/m², in 3 of 34 films with an ending or moved ions that keep their phase. The largest gain was 0.09 J/m², or 8% of their mean surface energy. The records give the forms so found, but a film with no such start may have missed as much."], "members": [{"member": "HfO2", "r²SCAN+rVV10": 333.5, "r²SCAN": 283.5, "PBEsol": 260.5, "LDA": 280.3, "one-shot HSE06": 253.4}, {"member": "ZrO2", "r²SCAN+rVV10": 324.9, "r²SCAN": 278.0, "PBEsol": 255.8, "LDA": 275.6, "one-shot HSE06": 249.6}, {"member": "Hf0.5Zr0.5O2", "r²SCAN+rVV10": 329.0, "r²SCAN": 280.6, "PBEsol": 258.1, "LDA": 277.7, "one-shot HSE06": 251.3}], "agreement": {"margin": 3.0, "all methods": {"on_each_member's_sign": {"agree": 3, "disagree": 0}, "on_each_pair's_order": {"agree": 1, "disagree": 0, "too_close_to_tell": 2}}, "r²SCAN against r²SCAN+rVV10": {"on_each_member's_sign": {"agree": 3, "disagree": 0}, "on_each_pair's_order": {"agree": 1, "disagree": 0, "too_close_to_tell": 2}, "mean_difference": -48.4, "mean_absolute_difference_as_percent_of_the_mean_size": 14.7, "mean_absolute_difference_in_changes_between_members_as_percent_of_their_mean_size": 36.0}, "PBEsol against r²SCAN+rVV10": {"on_each_member's_sign": {"agree": 3, "disagree": 0}, "on_each_pair's_order": {"agree": 1, "disagree": 0, "too_close_to_tell": 2}, "mean_difference": -71.0, "mean_absolute_difference_as_percent_of_the_mean_size": 21.6, "mean_absolute_difference_in_changes_between_members_as_percent_of_their_mean_size": 45.3}, "LDA against r²SCAN+rVV10": {"on_each_member's_sign": {"agree": 3, "disagree": 0}, "on_each_pair's_order": {"agree": 1, "disagree": 0, "too_close_to_tell": 2}, "mean_difference": -51.3, "mean_absolute_difference_as_percent_of_the_mean_size": 15.6, "mean_absolute_difference_in_changes_between_members_as_percent_of_their_mean_size": 45.3}, "one-shot HSE06 against r²SCAN+rVV10": {"on_each_member's_sign": {"agree": 3, "disagree": 0}, "on_each_pair's_order": {"agree": 1, "disagree": 0, "too_close_to_tell": 2}, "mean_difference": -77.7, "mean_absolute_difference_as_percent_of_the_mean_size": 23.6, "mean_absolute_difference_in_changes_between_members_as_percent_of_their_mean_size": 55.8}}}, {"quantity": "the film's gap, in eV", "methods_and_checks": ["Single points, in VASP unless another code is named, on r²SCAN+rVV10 structures that the learned potential PET-MAD searched, at 0 K with static nuclei. One-shot HSE06 is HSE06's energy and levels on r²SCAN+rVV10's orbitals, without self-consistency. The crystals' ionisation energies in HSE06, one-shot or self-consistent, against 9 from photoemission on oxides and GaN: 7% off on average (our mark is 10%), and 3 are too large in size; the changes between them are 71% off (mark 50%), and 24 of 27 go the right way. This missed our marks. A search with twice the effort, from another seed, found a lower form, by over 0.02 J/m², in 3 of 34 films with an ending or moved ions that keep their phase. The largest gain was 0.09 J/m², or 8% of their mean surface energy. The records give the forms so found, but a film with no such start may have missed as much. With hydrogen on the faces, the levels depend on which of several nearly tied arrangements is lowest. In 33 of our first 94 watered films with several forms, those within 0.1 eV of each other differed by over 0.5 eV in the vacuum's step, and by up to 1.9 eV, or 30% of an ionisation energy. One-shot gaps are wider than self-consistent ones by 10% in TiO2, 32% in CeO2, and within 5% of them in our other compounds that had both."], "members": [{"member": "HfO2", "r²SCAN+rVV10": 4.57, "one-shot HSE06": 5.73}, {"member": "ZrO2", "r²SCAN+rVV10": 4.06, "one-shot HSE06": 5.2}, {"member": "Hf0.5Zr0.5O2", "r²SCAN+rVV10": 4.21, "one-shot HSE06": 5.36}], "agreement": {"margin": 0.05, "one-shot HSE06 against r²SCAN+rVV10": {"on_each_member's_sign": {"agree": 3, "disagree": 0}, "on_each_pair's_order": {"agree": 3, "disagree": 0}, "mean_difference": 1.15, "mean_absolute_difference_as_percent_of_the_mean_size": 26.9, "mean_absolute_difference_in_changes_between_members_as_percent_of_their_mean_size": 3.9}}}, {"quantity": "the crystal's ionisation energy through the film's faces, as their mean, in eV", "methods_and_checks": ["Single points, in VASP unless another code is named, on r²SCAN+rVV10 structures that the learned potential PET-MAD searched, at 0 K with static nuclei. One-shot HSE06 is HSE06's energy and levels on r²SCAN+rVV10's orbitals, without self-consistency. The crystals' ionisation energies in HSE06, one-shot or self-consistent, against 9 from photoemission on oxides and GaN: 7% off on average (our mark is 10%), and 3 are too large in size; the changes between them are 71% off (mark 50%), and 24 of 27 go the right way. This missed our marks. A search with twice the effort, from another seed, found a lower form, by over 0.02 J/m², in 3 of 34 films with an ending or moved ions that keep their phase. The largest gain was 0.09 J/m², or 8% of their mean surface energy. The records give the forms so found, but a film with no such start may have missed as much. With hydrogen on the faces, the levels depend on which of several nearly tied arrangements is lowest. In 33 of our first 94 watered films with several forms, those within 0.1 eV of each other differed by over 0.5 eV in the vacuum's step, and by up to 1.9 eV, or 30% of an ionisation energy. One-shot gaps are wider than self-consistent ones by 10% in TiO2, 32% in CeO2, and within 5% of them in our other compounds that had both."], "members": [{"member": "HfO2", "r²SCAN+rVV10": 6.16, "one-shot HSE06": 6.9}, {"member": "ZrO2", "r²SCAN+rVV10": 6.11, "one-shot HSE06": 6.84}, {"member": "Hf0.5Zr0.5O2", "r²SCAN+rVV10": 6.14, "one-shot HSE06": 6.87}], "agreement": {"margin": 0.05, "one-shot HSE06 against r²SCAN+rVV10": {"on_each_member's_sign": {"agree": 3, "disagree": 0}, "on_each_pair's_order": {"agree": 0, "disagree": 0, "too_close_to_tell": 3}, "mean_difference": 0.733, "mean_absolute_difference_as_percent_of_the_mean_size": 12.0, "mean_absolute_difference_in_changes_between_members_as_percent_of_their_mean_size": null}}}, {"quantity": "the energy of the change from the bare film, against free NH3 at 0 K, in eV for each (NH3 taken up)", "methods_and_checks": ["Single points, in VASP unless another code is named, on r²SCAN+rVV10 structures that the learned potential PET-MAD searched, at 0 K with static nuclei. One-shot HSE06 is HSE06's energy and levels on r²SCAN+rVV10's orbitals, without self-consistency. r²SCAN+rVV10's adsorption energies of water, with no vibrations, against 10 heats measured on oxides' powders: 39% off on average (our mark is 25%), and 10 are too large in size; the changes between them are 59% off (mark 50%), and 26 of 33 go the right way. This missed our marks. r²SCAN+rVV10's adsorption energies of water and ammonia, with no vibrations, against 6 from thermal desorption off single faces of TiO2 and MgO: 24% off on average (our mark is 25%), and 5 are too large in size; the changes between them are 40% off (mark 50%), and 6 of 6 go the right way. This met our marks. r²SCAN+rVV10's surface energies with water, against 7 measured on powders: 62% off on average (our mark is 25%), and 0 are too large in size; the changes between them are 92% off (mark 50%), and 13 of 17 go the right way. This missed our marks. A search with twice the effort, from another seed, found a lower form, by over 0.02 J/m², in 3 of 34 films with an ending or moved ions that keep their phase. The largest gain was 0.09 J/m², or 8% of their mean surface energy. The records give the forms so found, but a film with no such start may have missed as much."], "members": [{"member": "HfO2", "r²SCAN+rVV10": -1.947, "r²SCAN": -1.808, "PBEsol": -1.718, "LDA": -2.021, "one-shot HSE06": -1.728}, {"member": "ZrO2", "r²SCAN+rVV10": -1.666, "r²SCAN": -1.538, "PBEsol": -1.482, "LDA": -1.794, "one-shot HSE06": -1.521}, {"member": "Hf0.5Zr0.5O2", "r²SCAN+rVV10": -1.798, "r²SCAN": -1.665, "PBEsol": -1.593, "LDA": -1.901, "one-shot HSE06": -1.619}], "agreement": {"margin": 0.03, "all methods": {"on_each_member's_sign": {"agree": 3, "disagree": 0}, "on_each_pair's_order": {"agree": 3, "disagree": 0}}, "r²SCAN against r²SCAN+rVV10": {"on_each_member's_sign": {"agree": 3, "disagree": 0}, "on_each_pair's_order": {"agree": 3, "disagree": 0}, "mean_difference": 0.133, "mean_absolute_difference_as_percent_of_the_mean_size": 7.4, "mean_absolute_difference_in_changes_between_members_as_percent_of_their_mean_size": 3.9}, "PBEsol against r²SCAN+rVV10": {"on_each_member's_sign": {"agree": 3, "disagree": 0}, "on_each_pair's_order": {"agree": 3, "disagree": 0}, "mean_difference": 0.206, "mean_absolute_difference_as_percent_of_the_mean_size": 11.4, "mean_absolute_difference_in_changes_between_members_as_percent_of_their_mean_size": 16.0}, "LDA against r²SCAN+rVV10": {"on_each_member's_sign": {"agree": 3, "disagree": 0}, "on_each_pair's_order": {"agree": 3, "disagree": 0}, "mean_difference": -0.102, "mean_absolute_difference_as_percent_of_the_mean_size": 5.6, "mean_absolute_difference_in_changes_between_members_as_percent_of_their_mean_size": 19.2}, "one-shot HSE06 against r²SCAN+rVV10": {"on_each_member's_sign": {"agree": 3, "disagree": 0}, "on_each_pair's_order": {"agree": 3, "disagree": 0}, "mean_difference": 0.181, "mean_absolute_difference_as_percent_of_the_mean_size": 10.0, "mean_absolute_difference_in_changes_between_members_as_percent_of_their_mean_size": 26.3}}}, {"quantity": "the mean surface stress, in N/m", "methods_and_checks": ["Single points, in VASP unless another code is named, on r²SCAN+rVV10 structures that the learned potential PET-MAD searched, at 0 K with static nuclei. One-shot HSE06 is HSE06's energy and levels on r²SCAN+rVV10's orbitals, without self-consistency. It hasn't been checked against measurements. A search with twice the effort, from another seed, found a lower form, by over 0.02 J/m², in 3 of 34 films with an ending or moved ions that keep their phase. The largest gain was 0.09 J/m², or 8% of their mean surface energy. The records give the forms so found, but a film with no such start may have missed as much."], "members": [{"member": "HfO2", "r²SCAN+rVV10": -0.3}, {"member": "ZrO2", "r²SCAN+rVV10": -0.43}, {"member": "Hf0.5Zr0.5O2", "r²SCAN+rVV10": -0.42}]}]}